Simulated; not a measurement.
{"formula": "Pd4AgSb", "space_group": "C2/m", "property": "electric field gradients and quadrupole couplings", "method": {"name": "r²SCAN", "program": "our DFT code", "known_error": "In our tests on 74 crystals, 83 quadrupole couplings of various elements lay typically 10% from the measured ones, and within 25% four times in five, though small ones can be far off."}, "notes": ["The gradients are for atoms at rest. Vzz is the tensor's principal value of largest size. A coupling is the size of eQVzz/h, for the isotope's tabulated quadrupole moment Q (Stone, IAEA, INDC(NDS)-0833, 2021). A site's number counts its element's sites in the structure's order.", "Spin–orbit coupling is left out, which can move the gradients at and beside Sb. In our tests it moved some heavy elements' by next to nothing, and Bi's in Bi₂Se₃ by over half."], "caution": "Some of these results are doubtful; see the notes after them.", "structure": {"cell": {"a": 9.002, "b": 3.91, "c": 5.82, "beta": 108.82}, "sites": [["Pd", "4i", 0.3332, 0, 0.1697], ["Pd", "4i", 0.3368, 0, 0.6657], ["Ag", "2a", 0, 0, 0], ["Sb", "2c", 0, 0, 0.5]], "relaxed_in": "r²SCAN", "starting_structure": "a calculated one from the Alexandria database"}, "values": {"sites": {"Pd1": {"Vzz_1e21_V_per_m2": -4.02, "asymmetry": 0.36, "isotope": "105Pd", "quadrupole_coupling_size_MHz": 64.2, "highest_NQR_line_MHz": 18.8}, "Pd2": {"Vzz_1e21_V_per_m2": -3.84, "asymmetry": 0.31, "isotope": "105Pd", "quadrupole_coupling_size_MHz": 61.3, "highest_NQR_line_MHz": 18.0}, "Ag": {"Vzz_1e21_V_per_m2": 6.01, "asymmetry": 0.54}, "Sb": {"Vzz_1e21_V_per_m2": 5.94, "asymmetry": 0.27, "Vzz_axis": "along c (towards a neighbouring Ag)", "isotope": "121Sb", "quadrupole_coupling_size_MHz": 78.1, "highest_NQR_line_MHz": 23.1}}}, "ground_state": {"method": "r²SCAN", "program": "our DFT code", "energy_above_hull_meV_per_atom": 59, "magnetic_order": "none"}, "notes_on_the_results": {"notes": ["By Löwdin's projections, Sb's p orbital along the axis of Vzz holds 1.07 electrons, and the two across it 1.08 each on average. These counts move charge from anions to cations, so they compare only between sites with like neighbours, and to about 0.03 electron. In our tests an imbalance of under 0.2 electron followed the gradient poorly.", "The gradient at Pd1 and Pd2 is what is left of large parts that cancel. In our repeats of gradients over 0.3 × 10²¹ V/m² that passed our other checks, our DFT code's and VASP's sizes differed by over a quarter at 3 of 36 sites of Pd and 12 of 55 of Pt.", "At Pd1, Pd2 and Ag, a coarser mesh of k-points may change the gradient by up to a quarter, or by 0.04 × 10²¹ V/m² where it is small."]}, "run_times": {"this_property": ["Our DFT code, r²SCAN single point with electric field gradients, 2 runs (6 atoms): 12 s (1,944 k-points) and 37 s (4,500 k-points) on 16 vCPUs.", "Our DFT code, r²SCAN single point (6 atoms, 972 k-points): 35 s on 4 vCPUs (AMD EPYC).", "Together these used 15 vCPU-minutes."]}}